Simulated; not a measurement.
{"formula": "CoRuTe4", "space_group": "P2_1/c", "property": "magnetic ground state among collinear orders", "method": {"name": "r²SCAN", "program": "dft", "known_error": "On metals of V to Ni other than oxides and halides in our tests, it told rightly whether a magnet has a net moment or is an antiferromagnet in 82 of 96, made strong magnets' net moments 14% too large on average, and gave moments to 13 of 22 that have no magnetic order. Its competing phases and elements may have used any of our builds. Put on one zero, their energies agreed within 0.13 meV per atom in nine of ten, but about one magnetic run in fifty ended in another state."}, "notes": ["The moments are spins alone, and a site's is that within a sphere whose radius is about 0.4 of its atom's shortest bond.", "The values with spin–orbit coupling rest on a further run, with no atom moved and the spins started along c. All the others leave it out.", "The polarisation is averaged over about 0.1 eV.", "Moments that are too large can reverse the polarisation's sign, as they do in iron.", "In our tests r²SCAN made most magnetic metals' net moments too large, a few by over half. A weak moment can be several times too large, and even a large one may not be real."], "caution": "Some of these results are doubtful; see the notes after them.", "structure": {"cell": {"a": 6.398, "b": 6.441, "c": 6.429, "beta": 90.25}, "sites": [["Co", "2a", 0, 0, 0], ["Ru", "2d", 0.5, 0, 0.5], ["Te", "4e", 0.1269, 0.1291, 0.627], ["Te", "4e", 0.3714, 0.627, 0.627]], "relaxed_in": "r²SCAN", "starting_structure": "a calculated one, made by putting other elements into a structure from the Materials Project or the Crystallography Open Database and relaxing it with the learned potential PET-OMat"}, "values": {"magnetic_order": "ferromagnetic", "kind_of_order_is_decided_in_this_method": true, "net_moment_μB_per_formula_unit": 0.95, "magnetisation_T": 0.084, "site_moments_μB": {"Co": 1.18, "Ru": -0.06}, "spin_polarisation_at_fermi_level_percent": 90, "with_spin_orbit": {"sizes_of_spin_moments_μB": {"Co": 1.2}, "net_spin_moment_μB_per_formula_unit": 0.99}, "without_it_on_the_same_k_points": {"sizes_of_spin_moments_μB": {"Co": 1.19}, "net_spin_moment_μB_per_formula_unit": 0.99}, "list_of_orders": [{"order": "parallel spins", "energy_meV_per_magnetic_atom": 0}, {"order": "spins opposed in none of the Co–Co pairs at 4.55 Å, all at 6.40 Å and none at 6.44 Å", "energy_meV_per_magnetic_atom": 18.1}, {"order": "spins opposed in 1/4 of the Co–Co pairs at 4.55 Å, none at 6.40 Å and half at 6.44 Å", "energy_meV_per_magnetic_atom": 31}, {"order": "spins opposed in half of the Co–Co pairs at 4.55 Å, none at 6.40 Å and half at 6.44 Å", "energy_meV_per_magnetic_atom": 47}, {"order": "spins opposed in all of the Co–Co pairs at 4.55 Å, all at 6.40 Å and none at 6.44 Å", "energy_meV_per_magnetic_atom": 100}]}, "ground_state": {"method": "r²SCAN", "program": "dft", "energy_above_hull_meV_per_atom": 37}, "notes_on_the_results": {"notes": ["By their coarse meshes of k-points, the list's energies can be several meV off.", "This is the lowest state found from 17 collinear starts. The list's distances and energies, per Co, are from rougher runs with fewer k-points, on the structure relaxed from parallel spins. With the two compared states relaxed and with the full k-points, the best other state lies 15.9 meV per Co higher. The list leaves out further states, from +52 up."]}}